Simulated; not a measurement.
{"formula": "Ca2ZrTiSi2O10", "space_group": "P-1", "property": "lattice thermal conductivity", "of": {"temperature_K": 600}, "method": {"name": "the phonons' Boltzmann equation with three-phonon, four-phonon and isotope scattering, and wave-like tunnelling between branches, on forces from r²SCAN", "program": "The DFT code, phono3py 4.13 and FourPhonon 1.3, with our own scripts for the force constants", "known_error": "In our test of r²SCAN near 300 K on 7 crystals with such strongly damped phonons, it was typically a factor of 1.4 from the measured value, and mostly too low."}, "notes": ["Zr and Ti are ordered here on sites with like surroundings, over which a real sample may mix them at random. The conductivity is the ordered model's. Scattering by disorder is left out, so the disordered alloy's may be several times lower, above all where it mixes unlike masses.", "The conductivity is a mean over directions, for the perfect lattice as it is at 0 K, whether or not that survives to this temperature.", "The force constants were fitted to the forces in 142 randomly displaced supercells, with Born charges found by perturbation theory with r²SCAN.", "The strongest bonds set the cubic forces' share, which says little of a loosely held atom.", "The carriers' medians are weighted by the heat that each mode carries, and that of the free path needn't be the product of the other two. These medians follow whichever modes still carry the heat, so more scattering can raise them.", "Branches are counted from the lowest at each wavevector.", "The phonons' mesh has 441 wavevectors, and a listed mode's share of the heat is that of all its equivalent wavevectors together. The modes nearest Γ also stand for the longer waves that the mesh misses, so their shares, and those of the lowest frequencies, depend on the mesh. The four-phonon rates are sampled at random, so the lifetime and share of a mode that is scattered mostly that way can be far off.", "Tunnelling between branches is in the conductivity, and is left out of the shares of the heat and of the medians.", "Wavevectors q are in the reciprocal axes of the conventional cell.", "The remaining notes are on the crystal's structure and ground state.", "In a wide-gap oxide of Ti, V, Nb, Ta, Mo or W, the gap in r²SCAN is typically 0 to 15% below the measured edge of absorption, by our tests."], "caution": "Some of these results are doubtful; see the notes after them.", "structure": {"cell": {"a": 5.415, "b": 5.583, "c": 7.252, "alpha": 104.26, "beta": 102.65, "gamma": 106.41}, "sites": [["Ca", "2i", 0.3373, 0.6684, 0.7041], ["Zr", "1a", 0, 0, 0], ["Ti", "1b", 0, 0, 0.5], ["Si", "2i", 0.323, 0.6858, 0.2556], ["O", "2i", 0.0876, 0.9294, 0.7379], ["O", "2i", 0.0943, 0.6815, 0.3733], ["O", "2i", 0.2724, 0.3915, 0.1113], ["O", "2i", 0.323, 0.8888, 0.1289], ["O", "2i", 0.3894, 0.2396, 0.5691]], "relaxed_in": "r²SCAN", "starting_structure": "a calculated one from the Materials Project"}, "values": {"conductivity_W_per_m_K": 2.2, "conductivity_by_axis_W_per_m_K": {"a": 2.2, "b": 2.3, "c": 2.1}, "principal_conductivities_W_per_m_K": [1.9, 2.3, 2.5], "isotopically_pure_conductivity_W_per_m_K": 2.2, "conductivity_in_100_nm_grains_W_per_m_K": 2.1, "conductivity_by_axis_within_one_100_nm_grain_W_per_m_K": {"a": 2.1, "b": 2.2, "c": 2.0}, "frequency_below_which_heat_is_carried_in_100_nm_grains_cm-1": {"50%": 140, "90%": 662}, "percent_of_heat_by_the_lowest_three_branches_in_100_nm_grains": 44, "lattice_thermal_diffusivity_mm2_per_s": 0.73, "isochoric_heat_capacity_MJ_per_m3_K": 3.07, "heat_carriers": {"median_free_path_nm": 2.0, "median_speed_km_per_s": 3.5, "median_lifetime_ps": 0.67, "percent_of_heat_capacity_that_carries_half_the_heat": 1.8}, "frequency_below_which_heat_is_carried_cm-1": {"50%": 117, "90%": 650}, "percent_of_heat_by_frequency_cm-1": {"0 to 100": 46, "100 to 200": 19, "200 to 300": 9, "300 to 400": 5, "400 to 500": 3, "500 to 600": 4, "600 to 700": 7, "700 to 800": 1, "over 800": 5}, "percent_of_heat_by_branch": {"1": 15, "2": 20, "3": 15, "4": 3, "5": 3, "6": 3, "7 to 48": 41}, "modes_that_carry_the_most_heat": [{"branch": 1, "at": "q = (0, 0, 1/7)", "equivalent_wavevectors": 2, "frequency_cm-1": 29, "speed_km_per_s": 4.2, "lifetime_ps": 18, "percent_of_heat": 3.6}, {"branch": 2, "at": "q = (0, 0, 1/7)", "equivalent_wavevectors": 2, "frequency_cm-1": 34, "speed_km_per_s": 4.8, "lifetime_ps": 10.0, "percent_of_heat": 2.6}, {"branch": 3, "at": "q = (0, 1/7, −1/7)", "equivalent_wavevectors": 2, "frequency_cm-1": 73, "speed_km_per_s": 7.5, "lifetime_ps": 3.1, "percent_of_heat": 2.4}, {"branch": 1, "at": "q = (0, 1/7, 0)", "equivalent_wavevectors": 2, "frequency_cm-1": 34, "speed_km_per_s": 3.4, "lifetime_ps": 13, "percent_of_heat": 2.2}, {"branch": 2, "at": "q = (1/9, 0, 0)", "equivalent_wavevectors": 2, "frequency_cm-1": 39, "speed_km_per_s": 5.1, "lifetime_ps": 7.0, "percent_of_heat": 2.1}, {"branch": 2, "at": "q = (1/9, 0, −1/7)", "equivalent_wavevectors": 2, "frequency_cm-1": 37, "speed_km_per_s": 4.7, "lifetime_ps": 7.3, "percent_of_heat": 1.9}, {"branch": 3, "at": "q = (1/9, 0, 0)", "equivalent_wavevectors": 2, "frequency_cm-1": 59, "speed_km_per_s": 7.9, "lifetime_ps": 2.6, "percent_of_heat": 1.9}, {"branch": 3, "at": "q = (0, 0, 1/7)", "equivalent_wavevectors": 2, "frequency_cm-1": 50, "speed_km_per_s": 6.2, "lifetime_ps": 4.2, "percent_of_heat": 1.8}], "heat_capacity_weighted_anharmonic_linewidth_percent_of_frequency": 6.5, "cubic_forces_at_classical_thermal_displacements_percent_of_harmonic": 20, "four_phonon_percent_of_heat_carrying_phonons_scattering": 19, "tunnelling_percent_of_conductivity": 39}, "ground_state": {"method": "r²SCAN", "program": "dft", "energy_above_hull_meV_per_atom": 10, "magnetic_order": "none"}, "notes_on_the_results": {"notes": ["The direction of the lowest principal value lies 42° from a.", "The conductivity would be 17% higher without four-phonon scattering, and unchanged in the relaxation-time approximation.", "Our own correction for the longest sound waves, which phono3py's mesh samples poorly, gives 8% of the conductivity.", "The grains' walls are taken to scatter every phonon. The conductivity in grains includes 0.88 W/(m K) of tunnelling, which was calculated again with the walls' scattering added to the modes' widths. The values by axis within one grain include tunnelling.", "Tunnelling isn't calculated again for the mean values without four-phonon scattering and with one isotope of each element, but is held at 0.88 W/(m K).", "By the fitted force constants, the lowest optical mode at Γ is 100 cm⁻¹, moving the atoms mostly along c, with 66% of its kinetic energy on Ca, 15% on O and 11% on Ti; and the lowest mode of the waves that double the cell, at q = (1/2, 0, 0), is 52 cm⁻¹, with 43% of its kinetic energy on Ca, 30% on Zr and 17% on O. A mode can be low because its atoms are heavy, so these shares needn't show which atom is held most loosely.", "At 600 K its phonons are strongly damped. Heat then also shifts their frequencies, which is left out, and can change the value by a third or more.", "A separate calculation of its harmonic spectrum, by frozen waves, found no imaginary mode at its own wavevectors."]}, "run_times": {"this_property": ["Drawing of randomly displaced supercells: 3 s on 4 vCPUs (AMD EPYC).", "r²SCAN single point, 96 runs: from 7 s (48 atoms, 6 k-points) to 1.8 min (64 atoms, 2×2×2 k-mesh) on 4 vCPUs, summing to 40 min.", "r²SCAN single point, 50 runs: from 5 s (80 atoms, 4 k-points) to 23 s (80 atoms, 6 k-points) on 16 vCPUs, summing to 8.9 min.", "r²SCAN DFPT permittivity and Born charges with their ground state (16 atoms, 60 k-points, further k-points of its own for the field's response): 15 s on 16 vCPUs (AMD EPYC).", "phono3py and FourPhonon, phonon Boltzmann transport with three-phonon scattering and randomly sampled four-phonon processes, after a fit of force constants to given forces (16 atoms, 441 three-phonon q-points): 13 min on 16 vCPUs (AMD EPYC).", "Together these used 8.6 vCPU-hours."]}}